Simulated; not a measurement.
{"formula": "SrNi4Bi12", "space_group": "Im-3", "property": "Bader charges", "method": {"name": "r²SCAN+rVV10, with Bader's analysis of the density", "program": "our DFT code", "known_error": "In our tests on over 100 crystals, our DFT code's and VASP's mean charges of an element differed by 0.01 e in the median, and by about 0.3 e at most, in perchlorates, where our DFT code's match a calculation with all the electrons."}, "notes": ["A Bader charge is not an oxidation state: in a salt it's usually smaller, and in an alloy it also counts how the atoms share the space.", "Our own script averages the atoms' charges, and gives any maximum of the density on a bond between two like atoms of a non-metal or metalloid to those atoms.", "Electrons between the atoms, as in an electride, count as an atom's unless the density has a maximum there.", "The values leave out spin–orbit coupling."], "values": {"mean_charges_e": {"Sr": 1.35, "Ni": -0.26, "Bi": -0.03}, "mean_basin_volumes_Å3": {"Sr": 20.4, "Ni": 15.0, "Bi": 30.5}}, "structure": {"cell": {"a": 9.632}, "sites": [["Sr", "2a", 0, 0, 0], ["Ni", "8c", 0.25, 0.25, 0.25], ["Bi", "24g", 0, 0.1644, 0.3333]], "relaxed_in": "r²SCAN+rVV10", "starting_structure": "a calculated one from the Alexandria database"}, "ground_state": {"method": "r²SCAN+rVV10", "program": "our DFT code", "energy_above_hull_meV_per_atom": 10, "magnetic_order": "none"}, "run_times": {"this_property": ["Our DFT code, r²SCAN+rVV10 single point with Bader charges (17 atoms, 6×6×6 k-mesh): 28 s on 16 vCPUs (AMD EPYC)."]}}